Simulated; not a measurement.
{"formula": "C10H7N3O5Zn", "space_group": "Cc", "property": "band gap", "method": {"name": "HSE06, without phonons or spin–orbit coupling, but for the values that name the coupling", "program": "dft"}, "notes": ["HSE06's band edges were sought on its k-mesh, at points where the ground state's bands lie at or near their edges, and where its own levels pointed to a narrower gap. So a place that symmetry doesn't fix is usually taken from those bands, and is only rough.", "Coordinates of k are in the reciprocal axes of the conventional cell."], "structure": {"cell": {"a": 11.214, "b": 10.023, "c": 9.801, "beta": 117.21}, "sites": [["Zn", "4a", 0.0009, 0.065, -0.005], ["C", "4a", 0.0129, 0.2589, 0.1872], ["C", "4a", 0.0419, 0.3797, 0.5621], ["C", "4a", 0.0759, 0.3362, 0.4498], ["C", "4a", 0.1489, 0.369, 0.853], ["C", "4a", 0.1707, 0.0563, 0.8377], ["C", "4a", 0.2708, 0.436, 0.7474], ["C", "4a", 0.3129, 0.0906, 0.8745], ["C", "4a", 0.345, 0.136, 0.7612], ["C", "4a", 0.4117, 0.0854, 0.0271], ["C", "4a", 0.4763, 0.1744, 0.7995], ["O", "4a", 0.0816, 0.0518, 0.7015], ["O", "4a", 0.13, 0.2621, 0.2047], ["O", "4a", 0.1521, 0.0387, 0.9553], ["O", "4a", 0.3988, 0.2975, 0.2885], ["O", "4a", 0.4186, 0.3069, 0.5806], ["N", "4a", 0.1467, 0.3922, 0.7143], ["N", "4a", 0.268, 0.3967, 0.9641], ["N", "4a", 0.3441, 0.4399, 0.896], ["H", "4a", 0.064, 0.33, 0.8644], ["H", "4a", 0.1778, 0.3077, 0.4778], ["H", "4a", 0.2673, 0.1412, 0.6437], ["H", "4a", 0.301, 0.4652, 0.6621], ["H", "4a", 0.3105, 0.2758, 0.2794], ["H", "4a", 0.3791, 0.3308, 0.1868], ["H", "4a", 0.3853, 0.0547, 0.1154]], "relaxed_in": "r²SCAN+rVV10", "starting_structure": "a measured one from the Crystallography Open Database"}, "values": {"band_gap_eV": 4.66, "gap_type": "indirect, but nearly direct", "valence_top_at": "zone-boundary point k = (0, 1, 0)", "conduction_bottom_at": "near k = (0.49, 0, −0.01)", "least_direct_gap_eV": 4.68, "least_direct_gap_at": "zone-boundary point k = (0, 1, 0)", "band_gap_with_spin_orbit_eV": 4.66}, "ground_state": {"method": "r²SCAN+rVV10", "program": "dft", "energy_above_hull_meV_per_atom": 206, "band_gap_eV": 3.69, "magnetic_order": "none"}, "notes_on_the_results": {"notes": ["Spin–orbit coupling doesn't change the gap in r²SCAN on this structure, and so is taken not to change HSE06's."], "on_the_method": {"known_error": "In our tests on crystals other than halides to which it gave 4 to 6 eV, HSE06 missed 14 measured band gaps by 0.4 eV on average, nearly always too narrow, and 28 edges of absorption by as much, either way."}}, "run_times": {"this_property": ["HSE06 single point with band energies (52 atoms, 12 k-points, bands at 6 k-points): 71 s on 16 vCPUs (AMD EPYC).", "r²SCAN single point (52 atoms, 18 k-points): 27 s on 4 vCPUs (AMD EPYC).", "r²SCAN single point (52 atoms, 100 k-points): 27 s on 16 vCPUs (AMD EPYC).", "r²SCAN single point with band energies, 3 runs (52 atoms, 18 k-points): from 15 s (bands at 15 k-points) to 27 s (bands at 57 k-points) on 16 vCPUs (AMD EPYC), summing to 61 s.", "r²SCAN+SOC single point with band energies (52 atoms, 18 k-points, with a search for the band edges over many further k-points): 1.8 min on 16 vCPUs (AMD EPYC).", "Together these used 73 vCPU-minutes.", "Of these, the runs added for a study of the band edges with spin–orbit coupling (methods run: r²SCAN, r²SCAN+SOC) used 54 vCPU-minutes.", "A calculation may also rest on runs that weren't added for it."]}}